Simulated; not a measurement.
{"formula": "La2Fe2P2N", "space_group": "C2/m", "property": "plasma frequency and Fermi velocity", "method": {"name": "r²SCAN", "program": "The DFT code and BoltzTraP2 26.3.1", "known_error": "In our tests on 28 metals, its plasma frequencies missed the measured ones by 13% in the median and were mostly too high, most of all in the magnets Fe and FeSn, at 1.7 and 2.6 times the measured."}, "notes": ["BoltzTraP2 interpolated the bands from 3698 irreducible k-points. The sums over the Fermi surface are at 300 K, without spin–orbit coupling, averaged over magnetic domains. The plasma frequency is Drude's, unscreened. All electrons are taken to have one mean free path λ, which isn't calculated. Correlations that make electrons heavier are left out.", "These are the figures of the magnetic order that is given, and can change much with that order.", "The remaining notes are on the crystal's structure and ground state.", "r²SCAN can give a metal moments that are too large, or that the real one lacks, and can choose the wrong order.", "r²SCAN puts the magnetic metals Cr, Fe and Co too low in energy beside many of their compounds, so this crystal's energy above the hull may be too high."], "caution": "The crystal's structure or ground state is in some doubt; see the notes after the results.", "values": {"plasma_frequency_eV": 1.71, "rms_fermi_velocity_1e5_m_per_s": 2.1, "resistivity_times_mean_free_path_1e-16_ohm_m2": 38.6, "lowest_plasma_frequency_eV": 1.35, "highest_plasma_frequency_eV": 2.03, "resistivity_times_mean_free_path_along_best_axis_1e-16_ohm_m2": 28.1, "resistivity_times_mean_free_path_along_worst_axis_1e-16_ohm_m2": 58.2}, "structure": {"cell": {"a": 11.055, "b": 3.824, "c": 6.931, "beta": 123.29}, "sites": [["La", "4i", 0.4452, 0, 0.7002], ["Fe", "4i", 0.1928, 0, 0.0783], ["P", "4i", 0.1858, 0, 0.7311], ["N", "2a", 0, 0, 0]], "relaxed_in": "r²SCAN", "starting_structure": "a calculated one, made by putting other elements into a structure from the Materials Project or the Crystallography Open Database and relaxing it with the learned potential PET-OMat"}, "ground_state": {"method": "r²SCAN", "program": "dft", "energy_above_hull_meV_per_atom": 67, "magnetic_order": "antiferromagnetic"}, "notes_on_the_results": {"notes": ["The plasma frequency is 2.03 eV along b, 1.68 at 15° from the normal to the bc plane and 1.35 at 15° from c, with a root mean square of 1.71. On their own k-mesh, these sums have 0.44 states per eV and atom at the Fermi level.", "The resistivity times λ is 28.1 × 10⁻¹⁶ Ω m² along b, 40.1 at 12° from the normal to the bc plane and 58.2 at 12° from c, with a harmonic mean of 38.6.", "The remaining notes are on the crystal's structure and ground state.", "In its magnetic order, a distortion strains the crystal by up to 0.6% and shifts atoms by up to 0.02 Å, which is averaged out in the structure that is given."]}, "run_times": {"this_property": ["r²SCAN single point with band energies, 13 runs (14 atoms, 384 k-points, spin-polarised): from 55 s (bands at 616 k-points) to 99 s (bands at 320 k-points) on 16 vCPUs (AMD EPYC), summing to 17 min.", "BoltzTraP2, band interpolation and Boltzmann transport, 3 runs (14 atoms, 12 bands): from 3 s (170 irreducible k-points) to 10 s (1,321 irreducible k-points) on 4 vCPUs (AMD EPYC), summing to 17 s.", "BoltzTraP2, band interpolation and Boltzmann transport (14 atoms, 12 bands, 3,698 irreducible k-points): 43 s on 32 vCPUs (AMD EPYC).", "Together these used 4.9 vCPU-hours."]}}